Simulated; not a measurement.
{"formula": "Cs5Nb2S4Cl9", "space_group": "Immm", "property": "point defect", "of": {"defect": "Cl vacancy", "site": ["Cl", "8l", 0, 0.254, 0.1295]}, "method": {"name": "DD-RSH-CAM supercell at one k-point, with the atoms held where r²SCAN+rVV10 left them after a search in PBEsol, and corrected for its size", "program": "VASP 6.6.1, with our DFT code for the band gap and the permittivities, and pydefect 0.10.1 for the correction", "known_error": "Seven anion vacancies' levels were 0.2 eV from measured ones on average."}, "notes": ["Charges from +3 to −3 were calculated, in a supercell of 60 atoms whose images lie 10.3 Å apart. There, at one mean-value k-point, away from Γ, VASP relaxed 19 defect structures with PBEsol, and then, with r²SCAN+rVV10, the best at each charge that the defect held. A relaxation stops, often at its first step in the second functional, once it is predicted to gain under 4 meV more in the first or 8 meV in the second, and that gain is counted. One that runs out of steps may have up to 50 meV left. The size correction (after Kumagai and Oba) uses a static permittivity of 5.6 to 6.2 by axis. Of three sites it is on the one that is lowest at a charge of +1, by 0.03 and 0.12 eV in PBEsol. Its other charges were started only there, and on another site its levels may differ.", "Only the nearest neighbours are listed, so longer bonds may be left out.", "The remaining notes are on the crystal's structure and ground state.", "The gap in r²SCAN+rVV10 is typically 20 to 30% too narrow, by our tests."], "caution": "Some of these results are doubtful; see the notes after them.", "values": {"host_band_gap_eV": 4.16, "stable_charges": [1, 0, -1, -2], "transition_levels": [{"charges": "+1/0", "above_valence_band_eV": 1.51, "below_conduction_band_eV": 2.65}, {"charges": "0/-1", "above_valence_band_eV": 2.76, "below_conduction_band_eV": 1.39}, {"charges": "-1/-2", "above_valence_band_eV": 4.03, "below_conduction_band_eV": 0.13}]}, "structure": {"cell": {"a": 7.167, "b": 10.336, "c": 16.25}, "sites": [["Cs", "2a", 0, 0, 0], ["Cs", "8l", 0, 0.2798, 0.3369], ["Nb", "4j", 0.5, 0, 0.4106], ["S", "8n", 0.2475, 0.4029, 0], ["Cl", "2b", 0, 0.5, 0.5], ["Cl", "8l", 0, 0.254, 0.1295], ["Cl", "8m", 0.2596, 0, 0.2962]], "relaxed_in": "r²SCAN+rVV10", "starting_structure": "a calculated one from the Materials Project"}, "ground_state": {"method": "r²SCAN+rVV10", "program": "our DFT code", "energy_above_hull_meV_per_atom": 0, "magnetic_order": "none"}, "notes_on_the_results": {"notes": ["VASP then ran DD-RSH-CAM on five of the defect's structures and on the perfect cell, with the atoms held. Those are the states that were stable in r²SCAN or might become so, and the hybrid hasn't tested any other charge. The valence-band top is the perfect cell's highest level, moved by r²SCAN's step from its k-point to the true top, and the gap of 4.2 eV is DD-RSH-CAM's by our DFT code. DD-RSH-CAM's share of exact exchange falls from 100% at short range to 31% at long range, which is the inverse of the crystal's electronic permittivity, and is half way between at 0.4 Å. Where a band edge is made of d levels whose shell isn't full, DD-RSH-CAM's gap can be far too wide: by 1 to 3 eV in the monoxides from MnO to NiO (Liu et al., 2020, J. Phys.: Condens. Matter 32, 015502). In our tests it is 0.7 eV too wide in TiO₂, whose shell is empty, and in LiCoO₂, whose cobalt has no moment, it is 6.5 eV where HSE06 gives 4.2.", "As the Fermi level rises through the gap, the defect's charge goes from +1 to 0, then −1, then −2. (+1/0) lies 1.51 eV above the valence-band top and 2.65 eV below the conduction-band bottom. (0/−1) lies 2.76 eV above the valence-band top and 1.39 eV below the conduction-band bottom. (−1/−2) lies 4.03 eV above the valence-band top and 0.13 eV below the conduction-band bottom.", "Counting from the valence-band top, the study from r²SCAN+rVV10's energies, in HSE06's gap of 2.7 eV, has (+1/0) at 0.99 eV; (0/−1) at 1.40 eV. That puts (+1/0) 1.69 eV and (0/−1) 1.28 eV below HSE06's conduction-band bottom.", "At a charge of +1, its nearest Nb (at first 2.62 Å away) moves about 0.25 Å outwards, and its 2 nearest S (at first 3.15 Å away) move about 0.15 Å inwards. At a charge of 0, with one unpaired electron and 69% of the atoms' spin on one Nb, its nearest Nb (at first 2.62 Å away) moves about 0.25 Å outwards, and its 2 nearest S (at first 3.15 Å away) move about 0.15 Å inwards. At a charge of −1, one S atom nearby moves 1.6 Å towards the site, and then has 2 Nb at 2.40 to 2.54 Å. At a charge of −2, with one unpaired electron and 77% of the atoms' spin on two S, one S atom nearby moves 1.1 Å towards the site, and then has 2 Nb at 2.45 to 2.58 Å and 1 S at 2.90 Å, while one other S atom moves 0.7 Å towards the site.", "At a charge of 0, DD-RSH-CAM leaves a force of 0.7 eV/Å, net of any in the perfect cell, on an atom, so that state might gain up to some tenths of an eV by relaxing.", "That near the conduction-band bottom, and at so high a charge, (−1/−2) may not lie in the gap at all, given the error of the correction for the cell's size.", "In the study in r²SCAN, the last electron at a charge of −2 is bound hardly more deeply, if at all, than one that traps itself in the perfect crystal, which gains 0.69 eV with its self-interaction avoided. So it may belong or pass to the host, and that charge may not be stable."]}, "run_times": {"this_property": ["Our DFT code, r²SCAN DFPT permittivity and Born charges with their ground state (20 atoms, 24 k-points, further k-points of its own for the field's response): 22 s on 16 vCPUs (AMD EPYC).", "Our DFT code, RPA@r²SCAN dielectric matrix at one q-point with its ground state (20 atoms, 3 k-points, 2,511 empty bands, 100 eV screening cutoff): 5.3 min on 16 vCPUs (Intel Xeon).", "Our DFT code, DD-RSH-CAM single point (20 atoms, 32 k-points): 4.0 min on 32 vCPUs (Intel Xeon).", "Our DFT code, r²SCAN single point, 2 runs (20 atoms): 14 s (24 k-points) and 35 s (72 k-points) on 4 vCPUs (AMD EPYC).", "Our DFT code, r²SCAN single point with band energies, 2 runs (20 atoms, 24 k-points): 12 s (bands at 24 k-points) and 25 s (bands at 35 k-points) on 16 vCPUs (AMD EPYC).", "Our DFT code, HSE06 single point (20 atoms, 32 k-points): 1.7 min on 32 vCPUs (Intel Xeon).", "Our DFT code, r²SCAN single point with band energies (20 atoms, 45 k-points, bands at 4 k-points): 16 s on 4 vCPUs (AMD EPYC).", "Our DFT code, r²SCAN DFPT Γ-point phonons, permittivity and Born charges with their ground state (20 atoms, 24 k-points, further k-points of its own for the field's response): 68 s on 16 vCPUs (AMD EPYC).", "pydefect, finite-size charge corrections, 24 runs: 2 to 3 s each on 4 vCPUs (AMD EPYC), summing to 54 s.", "Its runs, timed or not, include those on the perfect crystal, and the semilocal search for the defect's structures."]}}